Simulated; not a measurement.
{"formula": "LiGe", "space_group": "I4_1/a", "property": "relaxed structure and formation energy", "method": {"name": "r²SCAN", "program": "dft", "known_error": "On alloys and other crystals with few anions or none in our tests, it missed measured formation enthalpies by 0.05 eV per atom and volumes by 1.5% on average. Its competing phases and elements may have used one too. Put on one zero, their energies agreed within 0.13 meV per atom in nine of ten, but about one magnetic run in fifty ended in another state."}, "notes": ["A learned potential took the relaxation's first steps, and DFT finished it. No distortion of lower symmetry was looked for, except any that an order of spins or orbitals brings, so the crystal may be unstable against one.", "The hull is built from a list of measured and predicted phases of these elements, in the same method. Most of those were relaxed by a learned potential and then loosely by DFT, which in a few left the potential's cell as it was.", "The states at the Fermi level are averaged over about 0.1 eV.", "The formation energy is relative to bcc Li and diamond Ge."], "structure": {"origin_choice": 2, "cell": {"a": 9.741, "c": 5.757}, "sites": [["Li", "16f", 0.0796, 0.115, 0.428], ["Ge", "16f", 0.1072, 0.0516, 0.891]], "relaxed_in": "r²SCAN", "before_relaxation": {"source": "a measured one from the Crystallography Open Database", "space_group": "I4_1/a", "origin_choice": 2, "cell": {"a": 9.764, "c": 5.784}, "sites": [["Li", "16f", 0.076, 0.119, 0.424], ["Ge", "16f", 0.1074, 0.0518, 0.8926]]}}, "values": {"formation_energy_eV_per_atom": -0.302, "energy_above_hull_meV_per_atom": 0, "cohesive_energy_eV_per_atom": 3.03, "band_gap_eV": 0.0, "states_at_fermi_level_per_eV_per_atom": 0.06, "unenhanced_sommerfeld_coefficient_mJ_per_K2_per_mol_of_atoms": 0.13, "density_g_per_cm3": 3.87, "volume_Å3_per_atom": 17.07, "magnetic_order": "none", "dimensions_of_bonding": 3, "is_polar": false, "nearest_neighbours_Å": {"Ge–Ge": 2.54, "Li–Ge": 2.66}, "neighbours": {"Li": "7 Ge at 2.66 to 3.16 Å and 6 Li at 2.85 to 3.18 Å [1 more Ge at 3.46 Å]", "Ge": "3 Ge (2 at 2.54 and 1 at 2.64 Å) and 7 Li at 2.66 to 3.16 Å [1 more Li at 3.46 Å]"}, "lowest_mixture_of_other_formulas": [{"formula": "Li5Ge4", "space_group": "C2/m", "share_of_atoms": 0.9, "formation_energy_eV_per_atom": -0.313, "structure_is_from": "Alexandria"}, {"formula": "Ge", "share_of_atoms": 0.1}], "energy_above_that_mixture_meV_per_atom": -21}, "measured": ["Measured at 293 K: a = 9.764 Å and c = 5.784 Å (Evers et al., European Journal of Solid State and Inorganic Chemistry 34, 773, 1997; COD 4030886). The relaxed volume is 0.9% smaller. In the measured cell, the relaxed fractional coordinates put every atom within 0.06 Å of its measured place.", "Measured: density 3.75 g/cm³.", "Measured: volume 17.23 Å³/atom (293 K, diffraction)."], "notes_on_the_results": {"notes": ["Another structure of this formula, one from the Materials Project in space group I4_1/amd, lies 36 meV per atom above the crystal.", "The relaxed crystal is itself among the listed phases, one from the Materials Project, and the Materials Project or the COD lists a sample in its space group.", "No moments survive from a start with parallel spins.", "It has no gap, as the valence and conduction bands overlap, by at least 0.41 eV."]}, "run_times": {"relaxation_and_ground_state": ["r²SCAN single point, 2 runs (16 atoms): 11 s (160 k-points, light settings) and 12 s (32 k-points, spin-polarised) on 4 vCPUs (AMD EPYC).", "r²SCAN single point, 2 runs (16 atoms): 7 s (160 k-points, spin-polarised, light settings) and 9 s (320 k-points) on 16 vCPUs (AMD EPYC).", "r²SCAN relaxation (16 atoms, 160 k-points, 5 steps): 10 s on 16 vCPUs (AMD EPYC).", "r²SCAN single point with band energies, 2 runs (16 atoms, 160 k-points): 11 s (bands at 112 k-points) and 21 s (bands at 391 k-points) on 16 vCPUs (AMD EPYC).", "r²SCAN single point with band energies (16 atoms, 160 k-points, bands at 16 k-points): 15 s on 4 vCPUs (AMD EPYC).", "Together these used 18 vCPU-minutes."]}}